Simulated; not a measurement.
{"formula": "TaON", "space_group": "C2/m", "property": "point defect", "of": {"defect": "O vacancy", "site": ["O", "4i", 0.1403, 0, 0.5065]}, "method": {"name": "DD-RSH-CAM supercell at one k-point, with the atoms held where r²SCAN left them after a search in PBEsol, and corrected for its size", "program": "VASP 6.6.1, with our DFT code for the band gap and the permittivities, and pydefect 0.10.1 for the correction", "known_error": "Seven anion vacancies' levels were 0.2 eV from measured ones on average."}, "notes": ["The remaining notes are on the crystal's structure and ground state.", "A real form can lie above another if it is made at high pressure or temperature. DFT can also misrank two forms, as r²SCAN puts rutile above anatase, and hcp Co above bcc.", "The gap in r²SCAN is typically 20 to 30% too narrow, by our tests."], "caution": "Some of these results are doubtful; see the notes after them.", "values": {"host_band_gap_eV": 3.86, "stable_charges": null, "transition_levels": [{"charges": "+2/0", "above_valence_band_eV": null, "below_conduction_band_eV": null}]}, "structure": {"cell": {"a": 13.063, "b": 3.857, "c": 6.722, "beta": 107.68}, "sites": [["Ta", "4i", 0.1023, 0, 0.2078], ["Ta", "4i", 0.1885, 0, 0.8049], ["O", "4i", 0.1403, 0, 0.5065], ["O", "4i", 0.3649, 0, 0.7892], ["N", "4i", 0.0543, 0, 0.863], ["N", "4i", 0.2586, 0, 0.1476]], "relaxed_in": "r²SCAN", "starting_structure": "a measured one from the Crystallography Open Database"}, "ground_state": {"method": "r²SCAN", "program": "our DFT code", "energy_above_hull_meV_per_atom": 42, "magnetic_order": "none"}, "notes_on_the_results": {"notes": ["Charges from +2 to 0 were calculated, in a supercell of 72 atoms whose images lie 9.7 Å apart. There, at one mean-value k-point, away from Γ, VASP relaxed seven defect structures with PBEsol, and then, with r²SCAN, the best at each charge that the defect held. A relaxation stops, often at its first step in the second functional, once it is predicted to gain under 4 meV more in the first or 8 meV in the second, and that gain is counted. One that runs out of steps may have up to 50 meV left. The size correction (after Kumagai and Oba) uses a static permittivity of 31 to 41 by axis. Of two sites it is on the one that is lowest at a charge of +2, by 0.92 eV in PBEsol. Its other charges were started only there, and on another site its levels may differ.", "VASP then ran DD-RSH-CAM on two of the defect's structures and on the perfect cell, with the atoms held. Those are the states that were stable in r²SCAN or might become so, and the hybrid hasn't tested any other charge. The valence-band top is the perfect cell's highest level, moved by r²SCAN's step from its k-point to the true top, and the gap of 3.9 eV is DD-RSH-CAM's by our DFT code. These values leave out spin–orbit coupling, which hardly changes the ground state's gap. DD-RSH-CAM's share of exact exchange falls from 100% at short range to 15% at long range, which is the inverse of the crystal's electronic permittivity, and is half way between at 0.4 Å. Where a band edge is made of d levels whose shell isn't full, DD-RSH-CAM's gap can be far too wide: by 1 to 3 eV in the monoxides from MnO to NiO (Liu et al., 2020, J. Phys.: Condens. Matter 32, 015502). In our tests it is 0.7 eV too wide in TiO₂, whose shell is empty, and in LiCoO₂, whose cobalt has no moment, it is 6.5 eV where HSE06 gives 4.2.", "As the Fermi level rises through the gap, the defect's charge seems to go from +2 to 0. (+2/0) isn't settled: at a charge of +1, the search for a trapped electron found only one that has at most a quarter of its orbital on any one atom, and whose depth this method can't give. Whatever that state's energy, the charges +2 and 0 cross 3.75 eV above the valence-band top and 0.11 eV below the conduction-band bottom. The charge of 0 may not be stable at all, since the state at a charge of +1 may lie lower. No negative state was found to be stable in the gap.", "Counting from the valence-band top, the study from r²SCAN's energies, in HSE06's gap of 3.4 eV, has (+2/0) unsettled at 3.20 eV. Not all of that study's levels are settled.", "At a charge of +2, its 2 nearest Ta (at first 1.91 Å away) move about 0.35 Å outwards. At a charge of 0, its 2 nearest Ta (at first 1.91 Å away) move about 0.1 Å inwards.", "At a charge of +2, DD-RSH-CAM leaves a force of 0.9 eV/Å, net of any in the perfect cell, on an atom, so that state might gain up to some tenths of an eV by relaxing.", "No run was made at a negative charge, since the search stops where PBEsol shows no level of the defect's own for more electrons, so such a state isn't ruled out.", "The study in r²SCAN has these doubts, which the hybrid hasn't tested. With the Fermi level at the valence-band top, N on O's site and a distant vacancy of N together cost 1.2 eV less, so there this vacancy may turn into such a pair. A separate search, for the crystal's neutral vacancies, which our DFT code relaxed from a learned potential's guesses, found this defect lower, with a formation energy at the valence-band top of 2.39 eV at a charge of 0, though perhaps on another site. So a stable charge or a level may be missing or wrong here.", "The remaining notes are on the crystal's structure and ground state.", "The crystal lies 42 meV per atom above another structure of this formula, a measured one (COD 1525454) in space group P2_1/c."]}, "run_times": {"this_property": ["Our DFT code, r²SCAN DFPT permittivity and Born charges with their ground state (12 atoms, 96 k-points, further k-points of its own for the field's response): 14 s on 16 vCPUs (AMD EPYC).", "Our DFT code, RPA@r²SCAN dielectric matrix at one q-point with its ground state (12 atoms, 4 k-points, 673 empty bands, 150 eV screening cutoff): 12 s on 16 vCPUs (AMD EPYC).", "Our DFT code, DD-RSH-CAM single point (12 atoms, 72 k-points): 47 s on 16 vCPUs (AMD EPYC).", "Our DFT code, DD-RSH-CAM's screened stand-in single point with band energies (12 atoms, 72 k-points, bands at 7 k-points): 1.8 min on 16 vCPUs (AMD EPYC).", "Our DFT code, r²SCAN single point (12 atoms, 72 k-points): 8 s on 4 vCPUs (AMD EPYC).", "Our DFT code, HSE06 single point with band energies (12 atoms, 72 k-points, bands at 7 k-points): 78 s on 16 vCPUs (AMD EPYC).", "Our DFT code, r²SCAN single point with band energies (12 atoms, 135 k-points, bands at 4 k-points): 10 s on 4 vCPUs (AMD EPYC).", "Our DFT code, r²SCAN DFPT Γ-point phonons, permittivity and Born charges with their ground state (12 atoms, 96 k-points, further k-points of its own for the field's response): 35 s on 16 vCPUs (AMD EPYC).", "pydefect, finite-size charge corrections, 10 runs: 2 to 4 s each on 4 vCPUs, summing to 27 s.", "Its runs, timed or not, include those on the perfect crystal, and the semilocal search for the defect's structures."]}}